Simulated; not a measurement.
{"material": "amorphous Ge₀.₉Ta₀.₁O₂.₀₅ on GaN", "family": "amorphous insulators on GaN and silicon carbide", "design": {"channel": "GaN", "host": "Ge", "guest": "Ta", "share": 0.1, "nitrogen": 0}, "what": "one periodic stack of amorphous Ge₀.₉Ta₀.₁O₂.₀₅ and GaN(0001), with two interfaces", "formula": "Ga120Ta4Ge35H18N120O89", "method": "Quenched from the melt with the learned potential PET-MAD, and partly relaxed in r²SCAN with the channel's inner planes held. The barriers use this stack's line-up, HSE06 edges for the channel, and dielectric-dependent PBE0 edges for the vibrating glass. The channel is two mirrored halves, whose backs are capped with hydrogen and face each other across a gap.", "check_against_measurements": {"summary": "Barriers for holes were compared with 18 photoemission values from three groups, mostly of simple oxides on GaN. A change of insulator within one group's values was 0.63 eV off, against 1.03 eV for predicting no change, but among the metal oxides alone it was hardly better than predicting no change. Barriers for electrons failed the same check (1.6 eV off, no better than no change), and oxynitrides, the interface's own dipole and the other properties are unchecked.", "properties": {"barrier for holes": {"bar": "missed, with an error in a change of 0.63 eV, where 0.5 was allowed and predicting no change gives 1.03", "least_change_taken_as_resolved": "0.65 eV"}}, "failed": {"barrier for electrons": "an error in a change of 1.63 eV, against a bar of 0.50 and 1.60 for predicting no change"}}, "known_limit": "Against 12 measured cases on GaN and SiC, ten of this method's conduction edges were within about 0.8 eV, as often high as low. MgO's was about 3 eV too low, and that of an oxide of Al and Ti 1.5 eV too high. So a change in the barrier for electrons between insulators was no better than predicting none.", "caveats": ["By our own rule, a cell is partly crystallised if its cations' strongest Bragg peak is over half a perfect crystal's. Glassy ones have 0.15 to 0.4 of it, and some lie between.", "The hybrid's gaps of these glasses can miss those of real films by about 2 eV either way. Silica's is 9.9 eV against a measured 8.9 (Afanas'ev and Stesmans, 2000), and MgO's barriers on GaN are 2.3 eV for holes and 0.1 for electrons, against a measured 1.2 and 2.8 (Supardan and colleagues, 2019)."], "quench_ps": 13.8, "partly_crystallised": false, "strongest_bragg_peak_of_the_cations": 0.227, "barriers_ev": {"electrons": 0.066, "holes": 3.415}, "r2scan_gap_at_one_k_point_ev": 1.364, "largest_force_left_ev_angstrom": 0.11, "structure_from_learned_potential": {"lattice_angstrom": [[9.567, 5.524, 0.0], [-9.567, 5.524, 0.0], [0.0, 0.0, 50.682]], "sites_fractional": [["Ga", 0.0002, 0.5008, 0.5523], ["Ga", 0.1624, 0.8362, 0.5559], ["Ga", 0.9907, 0.9904, 0.5547], ["Ga", 0.1686, 0.3385, 0.5543], ["Ga", 0.3401, 0.6715, 0.5528], ["Ga", 0.3323, 0.166, 0.5558], ["Ga", 0.5014, 0.4964, 0.5527], ["Ga", 0.6677, 0.8344, 0.5482], ["Ga", 0.4986, 0.0031, 0.5537], ["Ga", 0.6677, 0.3341, 0.5539], ["Ga", 0.8374, 0.6699, 0.553], ["Ga", 0.8307, 0.1648, 0.5532], ["N", 0.1699, 0.6697, 0.5424], ["N", 0.3298, 0.0002, 0.5415], ["N", 0.161, 0.1656, 0.5436], ["N", 0.334, 0.4993, 0.5403], ["N", 0.5031, 0.839, 0.5397], ["N", 0.4996, 0.33, 0.5409], ["N", 0.6673, 0.6665, 0.5408], ["N", 0.8327, 0.0008, 0.5396], ["N", 0.6665, 0.1675, 0.5409], ["N", 0.8344, 0.4998, 0.54], ["N", 0.0006, 0.8325, 0.5394], ["N", 0.0008, 0.333, 0.5415], ["Ga", 0.167, 0.6682, 0.5031], ["Ga", 0.3321, 1.0, 0.5032], ["Ga", 0.166, 0.1662, 0.5037], ["Ga", 0.3331, 0.4995, 0.5022], ["Ga", 0.4997, 0.8346, 0.5015], ["Ga", 0.4998, 0.3319, 0.5027], ["Ga", 0.6672, 0.6656, 0.5019], ["Ga", 0.8348, 0.0011, 0.5016], ["Ga", 0.6665, 0.1668, 0.5026], ["Ga", 0.8331, 0.4996, 0.5022], ["Ga", 0.0006, 0.8332, 0.5022], ["Ga", 0.0005, 0.3332, 0.5026], ["N", 0.0, 0.5, 0.4897], ["N", 0.1667, 0.8333, 0.4897], ["N", 0.0, 0.0, 0.4897], ["N", 0.1667, 0.3333, 0.4897], ["N", 0.3333, 0.6667, 0.4897], ["N", 0.3333, 0.1667, 0.4897], ["N", 0.5, 0.5, 0.4897], ["N", 0.6667, 0.8333, 0.4897], ["N", 0.5, 0.0, 0.4897], ["N", 0.6667, 0.3333, 0.4897], ["N", 0.8333, 0.6667, 0.4897], ["N", 0.8333, 0.1667, 0.4897], ["Ga", 0.0, 0.5, 0.4511], ["Ga", 0.1667, 0.8333, 0.4511], ["Ga", 0.0, 0.0, 0.4511], ["Ga", 0.1667, 0.3333, 0.4511], ["Ga", 0.3333, 0.6667, 0.4511], ["Ga", 0.3333, 0.1667, 0.4511], ["Ga", 0.5, 0.5, 0.4511], ["Ga", 0.6667, 0.8333, 0.4511], ["Ga", 0.5, 0.0, 0.4511], ["Ga", 0.6667, 0.3333, 0.4511], ["Ga", 0.8333, 0.6667, 0.4511], ["Ga", 0.8333, 0.1667, 0.4511], ["N", 0.1667, 0.6667, 0.4385], ["N", 0.3333, 1.0, 0.4385], ["N", 0.1667, 0.1667, 0.4385], ["N", 0.3333, 0.5, 0.4385], ["N", 0.5, 0.8333, 0.4385], ["N", 0.5, 0.3333, 0.4385], ["N", 0.6667, 0.6667, 0.4385], ["N", 0.8333, 1.0, 0.4385], ["N", 0.6667, 0.1667, 0.4385], ["N", 0.8333, 0.5, 0.4385], ["N", 0.0, 0.8333, 0.4385], ["N", 1.0, 0.3333, 0.4385], ["Ga", 0.1667, 0.6667, 0.3999], ["Ga", 0.3333, 1.0, 0.3999], ["Ga", 0.1667, 0.1667, 0.3999], ["Ga", 0.3333, 0.5, 0.3999], ["Ga", 0.5, 0.8333, 0.3999], ["Ga", 0.5, 0.3333, 0.3999], ["Ga", 0.6667, 0.6667, 0.3999], ["Ga", 0.8333, 1.0, 0.3999], ["Ga", 0.6667, 0.1667, 0.3999], ["Ga", 0.8333, 0.5, 0.3999], ["Ga", 0.0, 0.8333, 0.3999], ["Ga", 1.0, 0.3333, 0.3999], ["N", 0.0, 0.5, 0.3872], ["N", 0.1667, 0.8333, 0.3872], ["N", 0.0, 0.0, 0.3872], ["N", 0.1667, 0.3333, 0.3872], ["N", 0.3333, 0.6667, 0.3872], ["N", 0.3333, 0.1667, 0.3872], ["N", 0.5, 0.5, 0.3872], ["N", 0.6667, 0.8333, 0.3872], ["N", 0.5, 0.0, 0.3872], ["N", 0.6667, 0.3333, 0.3872], ["N", 0.8333, 0.6667, 0.3872], ["N", 0.8333, 0.1667, 0.3872], ["Ga", 0.0, 0.5, 0.3486], ["Ga", 0.1667, 0.8333, 0.3486], ["Ga", 0.0, 0.0, 0.3486], ["Ga", 0.1667, 0.3333, 0.3486], ["Ga", 0.3333, 0.6667, 0.3486], ["Ga", 0.3333, 0.1667, 0.3486], ["Ga", 0.5, 0.5, 0.3486], ["Ga", 0.6667, 0.8333, 0.3486], ["Ga", 0.5, 0.0, 0.3486], ["Ga", 0.6667, 0.3333, 0.3486], ["Ga", 0.8333, 0.6667, 0.3486], ["Ga", 0.8333, 0.1667, 0.3486], ["N", 0.1667, 0.6667, 0.336], ["N", 0.3333, 1.0, 0.336], ["N", 0.1667, 0.1667, 0.336], ["N", 0.3333, 0.5, 0.336], ["N", 0.5, 0.8333, 0.336], ["N", 0.5, 0.3333, 0.336], ["N", 0.6667, 0.6667, 0.336], ["N", 0.8333, 1.0, 0.336], ["N", 0.6667, 0.1667, 0.336], ["N", 0.8333, 0.5, 0.336], ["N", 0.0, 0.8333, 0.336], ["N", 1.0, 0.3333, 0.336], ["H", 0.3333, 1.0, 0.3159], ["H", 0.1667, 0.1667, 0.3159], ["H", 0.3333, 0.5, 0.3159], ["H", 0.5, 0.8333, 0.3159], ["H", 0.6667, 0.6667, 0.3159], ["H", 0.6667, 0.1667, 0.3159], ["H", 0.8333, 0.5, 0.3159], ["H", 0.0, 0.8333, 0.3159], ["H", 1.0, 0.3333, 0.3159], ["Ga", 0.0035, 0.5022, 0.0006], ["Ga", 0.1664, 0.8363, 0.9998], ["Ga", 0.9981, 0.0022, 0.9976], ["Ga", 0.169, 0.3342, 0.9999], ["Ga", 0.3358, 0.6657, 0.0013], ["Ga", 0.3338, 0.1662, 0.9981], ["Ga", 0.5001, 0.4993, 0.9981], ["Ga", 0.6682, 0.8334, 0.9998], ["Ga", 0.5102, 0.0073, 0.9972], ["Ga", 0.6681, 0.3336, 0.0015], ["Ga", 0.8333, 0.6682, 0.001], ["Ga", 0.8382, 0.1709, 0.0032], ["N", 0.1683, 0.6704, 0.0125], ["N", 0.3387, 0.0014, 0.0108], ["N", 0.1654, 0.1638, 0.0122], ["N", 0.3364, 0.4998, 0.0135], ["N", 0.502, 0.8371, 0.0117], ["N", 0.5008, 0.3328, 0.0124], ["N", 0.6649, 0.6645, 0.0124], ["N", 0.8337, 0.9999, 0.0133], ["N", 0.6687, 0.1688, 0.0139], ["N", 0.8374, 0.5022, 0.0132], ["N", 0.999, 0.8362, 0.0124], ["N", 0.0073, 0.3402, 0.0136], ["Ga", 0.167, 0.6675, 0.051], ["Ga", 0.3351, 0.0011, 0.0499], ["Ga", 0.1662, 0.1657, 0.0503], ["Ga", 0.3341, 0.4994, 0.0511], ["Ga", 0.5008, 0.8349, 0.0504], ["Ga", 0.4994, 0.3333, 0.0506], ["Ga", 0.6654, 0.6657, 0.0507], ["Ga", 0.8339, 0.9991, 0.0511], ["Ga", 0.666, 0.1663, 0.0515], ["Ga", 0.8341, 0.5003, 0.0513], ["Ga", 0.9999, 0.8345, 0.0507], ["Ga", 0.002, 0.3349, 0.0516], ["N", 0.0, 0.5, 0.0639], ["N", 0.1667, 0.8333, 0.0639], ["N", 0.0, 0.0, 0.0639], ["N", 0.1667, 0.3333, 0.0639], ["N", 0.3333, 0.6667, 0.0639], ["N", 0.3333, 0.1667, 0.0639], ["N", 0.5, 0.5, 0.0639], ["N", 0.6667, 0.8333, 0.0639], ["N", 0.5, 0.0, 0.0639], ["N", 0.6667, 0.3333, 0.0639], ["N", 0.8333, 0.6667, 0.0639], ["N", 0.8333, 0.1667, 0.0639], ["Ga", 0.0, 0.5, 0.1025], ["Ga", 0.1667, 0.8333, 0.1025], ["Ga", 0.0, 0.0, 0.1025], ["Ga", 0.1667, 0.3333, 0.1025], ["Ga", 0.3333, 0.6667, 0.1025], ["Ga", 0.3333, 0.1667, 0.1025], ["Ga", 0.5, 0.5, 0.1025], ["Ga", 0.6667, 0.8333, 0.1025], ["Ga", 0.5, 0.0, 0.1025], ["Ga", 0.6667, 0.3333, 0.1025], ["Ga", 0.8333, 0.6667, 0.1025], ["Ga", 0.8333, 0.1667, 0.1025], ["N", 0.1667, 0.6667, 0.1151], ["N", 0.3333, 1.0, 0.1151], ["N", 0.1667, 0.1667, 0.1151], ["N", 0.3333, 0.5, 0.1151], ["N", 0.5, 0.8333, 0.1151], ["N", 0.5, 0.3333, 0.1151], ["N", 0.6667, 0.6667, 0.1151], ["N", 0.8333, 1.0, 0.1151], ["N", 0.6667, 0.1667, 0.1151], ["N", 0.8333, 0.5, 0.1151], ["N", 0.0, 0.8333, 0.1151], ["N", 1.0, 0.3333, 0.1151], ["Ga", 0.1667, 0.6667, 0.1537], ["Ga", 0.3333, 1.0, 0.1537], ["Ga", 0.1667, 0.1667, 0.1537], ["Ga", 0.3333, 0.5, 0.1537], ["Ga", 0.5, 0.8333, 0.1537], ["Ga", 0.5, 0.3333, 0.1537], ["Ga", 0.6667, 0.6667, 0.1537], ["Ga", 0.8333, 1.0, 0.1537], ["Ga", 0.6667, 0.1667, 0.1537], ["Ga", 0.8333, 0.5, 0.1537], ["Ga", 0.0, 0.8333, 0.1537], ["Ga", 1.0, 0.3333, 0.1537], ["N", 0.0, 0.5, 0.1664], ["N", 0.1667, 0.8333, 0.1664], ["N", 0.0, 0.0, 0.1664], ["N", 0.1667, 0.3333, 0.1664], ["N", 0.3333, 0.6667, 0.1664], ["N", 0.3333, 0.1667, 0.1664], ["N", 0.5, 0.5, 0.1664], ["N", 0.6667, 0.8333, 0.1664], ["N", 0.5, 0.0, 0.1664], ["N", 0.6667, 0.3333, 0.1664], ["N", 0.8333, 0.6667, 0.1664], ["N", 0.8333, 0.1667, 0.1664], ["Ga", 0.0, 0.5, 0.205], ["Ga", 0.1667, 0.8333, 0.205], ["Ga", 0.0, 0.0, 0.205], ["Ga", 0.1667, 0.3333, 0.205], ["Ga", 0.3333, 0.6667, 0.205], ["Ga", 0.3333, 0.1667, 0.205], ["Ga", 0.5, 0.5, 0.205], ["Ga", 0.6667, 0.8333, 0.205], ["Ga", 0.5, 0.0, 0.205], ["Ga", 0.6667, 0.3333, 0.205], ["Ga", 0.8333, 0.6667, 0.205], ["Ga", 0.8333, 0.1667, 0.205], ["N", 0.1667, 0.6667, 0.2176], ["N", 0.3333, 1.0, 0.2176], ["N", 0.1667, 0.1667, 0.2176], ["N", 0.3333, 0.5, 0.2176], ["N", 0.5, 0.8333, 0.2176], ["N", 0.5, 0.3333, 0.2176], ["N", 0.6667, 0.6667, 0.2176], ["N", 0.8333, 1.0, 0.2176], ["N", 0.6667, 0.1667, 0.2176], ["N", 0.8333, 0.5, 0.2176], ["N", 0.0, 0.8333, 0.2176], ["N", 1.0, 0.3333, 0.2176], ["H", 0.3333, 1.0, 0.2377], ["H", 0.1667, 0.1667, 0.2377], ["H", 0.3333, 0.5, 0.2377], ["H", 0.5, 0.8333, 0.2377], ["H", 0.6667, 0.6667, 0.2377], ["H", 0.6667, 0.1667, 0.2377], ["H", 0.8333, 0.5, 0.2377], ["H", 0.0, 0.8333, 0.2377], ["H", 1.0, 0.3333, 0.2377], ["Ge", 0.3257, 0.3284, 0.9519], ["Ge", 0.4483, 0.4472, 0.7939], ["O", 0.1586, 0.0576, 0.6811], ["O", 0.9591, 0.5875, 0.7303], ["O", 0.4874, 0.5552, 0.7669], ["O", 0.1348, 0.8449, 0.5909], ["O", 0.4703, 0.7064, 0.8535], ["O", 0.3408, 0.6864, 0.6796], ["O", 0.3241, 0.639, 0.9659], ["O", 0.7352, 0.4908, 0.9116], ["Ge", 0.9944, 0.1926, 0.7979], ["Ge", 0.7198, 0.1394, 0.9475], ["O", 0.8217, 0.0924, 0.7829], ["Ge", 0.7871, 0.1573, 0.8406], ["O", 0.3596, 0.0582, 0.7417], ["O", 0.2495, 0.3977, 0.6805], ["Ge", 0.1891, 0.5957, 0.9452], ["O", 0.2509, 0.7519, 0.9262], ["O", 0.9809, 0.4785, 0.59], ["O", 0.2368, 0.4434, 0.8707], ["O", 0.1029, 0.0287, 0.6235], ["Ge", 0.7438, 0.2878, 0.73], ["O", 0.7594, 0.1932, 0.8719], ["O", 0.6916, 0.4006, 0.7175], ["O", 0.5021, 0.4688, 0.8623], ["O", 0.6029, 0.4722, 0.8099], ["O", 0.249, 0.2689, 0.7238], ["Ge", 0.5819, 0.647, 0.739], ["O", 0.677, 0.1812, 0.8185], ["O", 0.672, 0.8245, 0.964], ["O", 0.9809, 0.9768, 0.8676], ["Ge", 0.0211, 0.497, 0.7107], ["O", 0.399, 0.5669, 0.6354], ["O", 0.6159, 0.1251, 0.7178], ["O", 0.1012, 0.8309, 0.771], ["O", 0.4591, 0.8505, 0.6364], ["O", 0.4838, 0.9935, 0.5886], ["Ge", 0.6704, 0.8911, 0.7755], ["O", 0.3255, 0.261, 0.6466], ["O", 0.1262, 0.7785, 0.6624], ["O", 0.1418, 0.4755, 0.9201], ["Ge", 0.1818, 0.9416, 0.7439], ["O", 0.5543, 0.0492, 0.9615], ["O", 0.6911, 0.3402, 0.5897], ["O", 0.112, 0.0499, 0.7581], ["O", 0.199, 0.4138, 0.5923], ["Ge", 0.3416, 0.684, 0.6455], ["O", 0.9076, 0.9008, 0.5854], ["O", 0.9568, 0.4653, 0.8833], ["Ge", 0.8717, 0.5604, 0.8887], ["O", 0.1057, 0.2942, 0.7728], ["O", 0.9804, 0.6623, 0.9203], ["O", 0.819, 0.9901, 0.6377], ["Ge", 0.3893, 0.5424, 0.6017], ["O", 0.7037, 0.3493, 0.9655], ["O", 0.5676, 0.9787, 0.7755], ["O", 0.4463, 0.2417, 0.6955], ["O", 0.1864, 0.5343, 0.7223], ["Ta", 0.2889, 0.2485, 0.6832], ["Ge", 0.2159, 0.2411, 0.7564], ["Ge", 0.3123, 0.5475, 0.6997], ["O", 0.299, 0.3236, 0.9164], ["O", 0.5827, 0.7761, 0.8023], ["Ge", 0.9464, 0.6376, 0.6584], ["O", 0.9564, 0.257, 0.8262], ["O", 0.0475, 0.0738, 0.8078], ["O", 0.8371, 0.8473, 0.9167], ["Ge", 0.4525, 0.102, 0.7109], ["O", 0.9963, 0.3066, 0.6335], ["O", 0.3263, 0.1785, 0.9623], ["Ge", 0.0855, 0.4503, 0.6137], ["O", 0.3607, 0.0407, 0.6352], ["O", 0.4816, 0.4735, 0.9623], ["O", 0.3463, 0.4717, 0.8179], ["O", 0.1488, 0.9492, 0.9114], ["O", 0.1376, 0.8508, 0.9648], ["O", 0.6195, 0.8194, 0.7443], ["O", 0.7274, 0.7237, 0.8434], ["Ge", 0.2824, 0.1308, 0.6217], ["Ge", 0.9861, 0.9026, 0.8993], ["O", 0.0103, 0.2364, 0.895], ["O", 0.7256, 0.2864, 0.7652], ["Ge", 0.8135, 0.9349, 0.9451], ["Ge", 0.484, 0.0041, 0.6222], ["Ge", 0.6864, 0.1469, 0.7852], ["O", 0.7955, 0.2912, 0.9243], ["O", 0.0987, 0.8558, 0.7156], ["Ge", 0.8879, 0.2936, 0.896], ["O", 0.8413, 0.6378, 0.5882], ["O", 0.1785, 0.611, 0.629], ["Ge", 0.648, 0.5201, 0.8428], ["O", 0.4019, 0.6892, 0.5866], ["O", 0.8243, 0.8561, 0.7782], ["O", 0.3419, 0.1995, 0.5908], ["O", 0.6521, 0.1288, 0.6329], ["O", 0.8382, 0.1373, 0.5881], ["O", 0.3499, 0.2806, 0.7798], ["O", 0.9168, 0.7446, 0.6345], ["Ge", 0.0031, 0.8601, 0.6088], ["O", 0.4725, 0.5754, 0.7121], ["O", 0.7562, 0.0331, 0.9261], ["O", 0.7435, 0.6592, 0.7353], ["Ge", 0.8238, 0.4909, 0.6036], ["Ge", 0.139, 0.8152, 0.9325], ["Ta", 0.8268, 0.5017, 0.9454], ["Ge", 0.183, 0.9109, 0.6844], ["Ge", 0.3813, 0.5191, 0.8515], ["O", 0.7446, 0.979, 0.8404], ["Ge", 0.9143, 0.8224, 0.8494], ["O", 0.015, 0.5304, 0.9616], ["O", 0.8203, 0.6362, 0.9646], ["O", 0.9862, 0.8084, 0.8205], ["Ta", 0.0006, 0.9084, 0.7886], ["O", 0.7842, 0.5093, 0.8553], ["O", 0.8342, 0.6454, 0.6832], ["Ge", 0.1839, 0.3679, 0.9027], ["O", 0.9466, 0.7435, 0.877], ["O", 0.9948, 0.518, 0.6779], ["O", 0.4996, 0.4932, 0.5886], ["O", 0.1805, 0.3355, 0.964], ["Ge", 0.8125, 0.5812, 0.715], ["O", 0.3585, 0.9604, 0.6903], ["O", 0.8607, 0.486, 0.6364], ["O", 0.9079, 0.3192, 0.7207], ["Ge", 0.62, 0.8071, 0.8354], ["O", 0.8609, 0.1975, 0.9682], ["O", 0.9718, 0.9987, 0.9615], ["Ta", 0.8236, 0.1369, 0.6247]]}, "structure_after_r2scan": {"lattice_angstrom": [[9.567, 5.524, 0.0], [-9.567, 5.524, 0.0], [0.0, 0.0, 50.682]], "sites_fractional": [["Ga", 0.0002, 0.4998, 0.5522], ["Ga", 0.1626, 0.8354, 0.556], ["Ga", 0.9915, 0.9903, 0.5546], ["Ga", 0.1686, 0.3377, 0.554], ["Ga", 0.3399, 0.671, 0.5529], ["Ga", 0.3319, 0.1656, 0.5556], ["Ga", 0.5015, 0.4959, 0.5527], ["Ga", 0.668, 0.8339, 0.5486], ["Ga", 0.4989, 0.002, 0.5538], ["Ga", 0.6669, 0.3323, 0.5539], ["Ga", 0.8371, 0.6677, 0.5526], ["Ga", 0.8316, 0.1642, 0.553], ["N", 0.1695, 0.669, 0.5425], ["N", 0.3304, 0.9997, 0.5418], ["N", 0.1615, 0.1652, 0.5433], ["N", 0.3345, 0.4993, 0.5405], ["N", 0.5032, 0.8381, 0.5399], ["N", 0.4994, 0.3295, 0.541], ["N", 0.6676, 0.6659, 0.541], ["N", 0.8331, 0.0, 0.5398], ["N", 0.6668, 0.1666, 0.541], ["N", 0.834, 0.4981, 0.54], ["N", 0.0005, 0.8316, 0.5395], ["N", 0.0013, 0.3329, 0.5414], ["Ga", 0.167, 0.6682, 0.503], ["Ga", 0.3322, 0.9999, 0.5032], ["Ga", 0.166, 0.1662, 0.5035], ["Ga", 0.3332, 0.4996, 0.5022], ["Ga", 0.4998, 0.8346, 0.5016], ["Ga", 0.4998, 0.3319, 0.5026], ["Ga", 0.6671, 0.6657, 0.5018], ["Ga", 0.8347, 0.001, 0.5016], ["Ga", 0.6664, 0.1668, 0.5026], ["Ga", 0.833, 0.4993, 0.5021], ["Ga", 0.0007, 0.8333, 0.5021], ["Ga", 0.0005, 0.3333, 0.5024], ["N", 0.0, 0.5, 0.4897], ["N", 0.1667, 0.8333, 0.4897], ["N", 0.0, 0.0, 0.4897], ["N", 0.1667, 0.3333, 0.4897], ["N", 0.3333, 0.6667, 0.4897], ["N", 0.3333, 0.1667, 0.4897], ["N", 0.5, 0.5, 0.4897], ["N", 0.6667, 0.8333, 0.4897], ["N", 0.5, 0.0, 0.4897], ["N", 0.6667, 0.3333, 0.4897], ["N", 0.8333, 0.6667, 0.4897], ["N", 0.8333, 0.1667, 0.4897], ["Ga", 0.0, 0.5, 0.4511], ["Ga", 0.1667, 0.8333, 0.4511], ["Ga", 0.0, 0.0, 0.4511], ["Ga", 0.1667, 0.3333, 0.4511], ["Ga", 0.3333, 0.6667, 0.4511], ["Ga", 0.3333, 0.1667, 0.4511], ["Ga", 0.5, 0.5, 0.4511], ["Ga", 0.6667, 0.8333, 0.4511], ["Ga", 0.5, 0.0, 0.4511], ["Ga", 0.6667, 0.3333, 0.4511], ["Ga", 0.8333, 0.6667, 0.4511], ["Ga", 0.8333, 0.1667, 0.4511], ["N", 0.1667, 0.6667, 0.4385], ["N", 0.3333, 1.0, 0.4385], ["N", 0.1667, 0.1667, 0.4385], ["N", 0.3333, 0.5, 0.4385], ["N", 0.5, 0.8333, 0.4385], ["N", 0.5, 0.3333, 0.4385], ["N", 0.6667, 0.6667, 0.4385], ["N", 0.8333, 1.0, 0.4385], ["N", 0.6667, 0.1667, 0.4385], ["N", 0.8333, 0.5, 0.4385], ["N", 0.0, 0.8333, 0.4385], ["N", 1.0, 0.3333, 0.4385], ["Ga", 0.1667, 0.6667, 0.3999], ["Ga", 0.3333, 1.0, 0.3999], ["Ga", 0.1667, 0.1667, 0.3999], ["Ga", 0.3333, 0.5, 0.3999], ["Ga", 0.5, 0.8333, 0.3999], ["Ga", 0.5, 0.3333, 0.3999], ["Ga", 0.6667, 0.6667, 0.3999], ["Ga", 0.8333, 1.0, 0.3999], ["Ga", 0.6667, 0.1667, 0.3999], ["Ga", 0.8333, 0.5, 0.3999], ["Ga", 0.0, 0.8333, 0.3999], ["Ga", 1.0, 0.3333, 0.3999], ["N", 0.0, 0.5, 0.3872], ["N", 0.1667, 0.8333, 0.3872], ["N", 0.0, 0.0, 0.3872], ["N", 0.1667, 0.3333, 0.3872], ["N", 0.3333, 0.6667, 0.3872], ["N", 0.3333, 0.1667, 0.3872], ["N", 0.5, 0.5, 0.3872], ["N", 0.6667, 0.8333, 0.3872], ["N", 0.5, 0.0, 0.3872], ["N", 0.6667, 0.3333, 0.3872], ["N", 0.8333, 0.6667, 0.3872], ["N", 0.8333, 0.1667, 0.3872], ["Ga", 0.0, 0.5, 0.3486], ["Ga", 0.1667, 0.8333, 0.3486], ["Ga", 0.0, 0.0, 0.3486], ["Ga", 0.1667, 0.3333, 0.3486], ["Ga", 0.3333, 0.6667, 0.3486], ["Ga", 0.3333, 0.1667, 0.3486], ["Ga", 0.5, 0.5, 0.3486], ["Ga", 0.6667, 0.8333, 0.3486], ["Ga", 0.5, 0.0, 0.3486], ["Ga", 0.6667, 0.3333, 0.3486], ["Ga", 0.8333, 0.6667, 0.3486], ["Ga", 0.8333, 0.1667, 0.3486], ["N", 0.1667, 0.6667, 0.336], ["N", 0.3333, 1.0, 0.336], ["N", 0.1667, 0.1667, 0.336], ["N", 0.3333, 0.5, 0.336], ["N", 0.5, 0.8333, 0.336], ["N", 0.5, 0.3333, 0.336], ["N", 0.6667, 0.6667, 0.336], ["N", 0.8333, 1.0, 0.336], ["N", 0.6667, 0.1667, 0.336], ["N", 0.8333, 0.5, 0.336], ["N", 0.0, 0.8333, 0.336], ["N", 1.0, 0.3333, 0.336], ["H", 0.3333, 1.0, 0.3159], ["H", 0.1667, 0.1667, 0.3159], ["H", 0.3333, 0.5, 0.3159], ["H", 0.5, 0.8333, 0.3159], ["H", 0.6667, 0.6667, 0.3159], ["H", 0.6667, 0.1667, 0.3159], ["H", 0.8333, 0.5, 0.3159], ["H", 0.0, 0.8333, 0.3159], ["H", 1.0, 0.3333, 0.3159], ["Ga", 0.0024, 0.5024, 0.0009], ["Ga", 0.1642, 0.8365, 0.9999], ["Ga", 0.9957, 0.0012, 0.9977], ["Ga", 0.1674, 0.3339, 0.9999], ["Ga", 0.3341, 0.6652, 0.0015], ["Ga", 0.332, 0.1662, 0.9984], ["Ga", 0.4984, 0.4987, 0.9986], ["Ga", 0.6664, 0.8326, 0.0003], ["Ga", 0.5077, 0.0064, 0.9977], ["Ga", 0.6664, 0.3332, 0.002], ["Ga", 0.8319, 0.6679, 0.0014], ["Ga", 0.8362, 0.1702, 0.0032], ["N", 0.167, 0.6707, 0.0124], ["N", 0.3366, 0.0011, 0.0108], ["N", 0.1635, 0.1635, 0.0121], ["N", 0.3348, 0.4993, 0.0135], ["N", 0.5003, 0.8364, 0.0118], ["N", 0.4992, 0.3323, 0.0125], ["N", 0.6636, 0.6639, 0.0126], ["N", 0.8323, 0.9997, 0.0133], ["N", 0.6671, 0.1683, 0.0139], ["N", 0.8364, 0.502, 0.0132], ["N", 0.9974, 0.8361, 0.0125], ["N", 0.0055, 0.3397, 0.0134], ["Ga", 0.1667, 0.6675, 0.0512], ["Ga", 0.3347, 0.001, 0.0501], ["Ga", 0.1659, 0.1656, 0.0505], ["Ga", 0.3338, 0.4993, 0.0513], ["Ga", 0.5005, 0.8347, 0.0507], ["Ga", 0.4991, 0.3333, 0.0508], ["Ga", 0.6653, 0.6656, 0.051], ["Ga", 0.8338, 0.9992, 0.0513], ["Ga", 0.6658, 0.1663, 0.0517], ["Ga", 0.8339, 0.5003, 0.0516], ["Ga", 0.9997, 0.8346, 0.0509], ["Ga", 0.0018, 0.3348, 0.0516], ["N", 0.0, 0.5, 0.0639], ["N", 0.1667, 0.8333, 0.0639], ["N", 0.0, 0.0, 0.0639], ["N", 0.1667, 0.3333, 0.0639], ["N", 0.3333, 0.6667, 0.0639], ["N", 0.3333, 0.1667, 0.0639], ["N", 0.5, 0.5, 0.0639], ["N", 0.6667, 0.8333, 0.0639], ["N", 0.5, 0.0, 0.0639], ["N", 0.6667, 0.3333, 0.0639], ["N", 0.8333, 0.6667, 0.0639], ["N", 0.8333, 0.1667, 0.0639], ["Ga", 0.0, 0.5, 0.1025], ["Ga", 0.1667, 0.8333, 0.1025], ["Ga", 0.0, 0.0, 0.1025], ["Ga", 0.1667, 0.3333, 0.1025], ["Ga", 0.3333, 0.6667, 0.1025], ["Ga", 0.3333, 0.1667, 0.1025], ["Ga", 0.5, 0.5, 0.1025], ["Ga", 0.6667, 0.8333, 0.1025], ["Ga", 0.5, 0.0, 0.1025], ["Ga", 0.6667, 0.3333, 0.1025], ["Ga", 0.8333, 0.6667, 0.1025], ["Ga", 0.8333, 0.1667, 0.1025], ["N", 0.1667, 0.6667, 0.1151], ["N", 0.3333, 1.0, 0.1151], ["N", 0.1667, 0.1667, 0.1151], ["N", 0.3333, 0.5, 0.1151], ["N", 0.5, 0.8333, 0.1151], ["N", 0.5, 0.3333, 0.1151], ["N", 0.6667, 0.6667, 0.1151], ["N", 0.8333, 1.0, 0.1151], ["N", 0.6667, 0.1667, 0.1151], ["N", 0.8333, 0.5, 0.1151], ["N", 0.0, 0.8333, 0.1151], ["N", 1.0, 0.3333, 0.1151], ["Ga", 0.1667, 0.6667, 0.1537], ["Ga", 0.3333, 1.0, 0.1537], ["Ga", 0.1667, 0.1667, 0.1537], ["Ga", 0.3333, 0.5, 0.1537], ["Ga", 0.5, 0.8333, 0.1537], ["Ga", 0.5, 0.3333, 0.1537], ["Ga", 0.6667, 0.6667, 0.1537], ["Ga", 0.8333, 1.0, 0.1537], ["Ga", 0.6667, 0.1667, 0.1537], ["Ga", 0.8333, 0.5, 0.1537], ["Ga", 0.0, 0.8333, 0.1537], ["Ga", 1.0, 0.3333, 0.1537], ["N", 0.0, 0.5, 0.1664], ["N", 0.1667, 0.8333, 0.1664], ["N", 0.0, 0.0, 0.1664], ["N", 0.1667, 0.3333, 0.1664], ["N", 0.3333, 0.6667, 0.1664], ["N", 0.3333, 0.1667, 0.1664], ["N", 0.5, 0.5, 0.1664], ["N", 0.6667, 0.8333, 0.1664], ["N", 0.5, 0.0, 0.1664], ["N", 0.6667, 0.3333, 0.1664], ["N", 0.8333, 0.6667, 0.1664], ["N", 0.8333, 0.1667, 0.1664], ["Ga", 0.0, 0.5, 0.205], ["Ga", 0.1667, 0.8333, 0.205], ["Ga", 0.0, 0.0, 0.205], ["Ga", 0.1667, 0.3333, 0.205], ["Ga", 0.3333, 0.6667, 0.205], ["Ga", 0.3333, 0.1667, 0.205], ["Ga", 0.5, 0.5, 0.205], ["Ga", 0.6667, 0.8333, 0.205], ["Ga", 0.5, 0.0, 0.205], ["Ga", 0.6667, 0.3333, 0.205], ["Ga", 0.8333, 0.6667, 0.205], ["Ga", 0.8333, 0.1667, 0.205], ["N", 0.1667, 0.6667, 0.2176], ["N", 0.3333, 1.0, 0.2176], ["N", 0.1667, 0.1667, 0.2176], ["N", 0.3333, 0.5, 0.2176], ["N", 0.5, 0.8333, 0.2176], ["N", 0.5, 0.3333, 0.2176], ["N", 0.6667, 0.6667, 0.2176], ["N", 0.8333, 1.0, 0.2176], ["N", 0.6667, 0.1667, 0.2176], ["N", 0.8333, 0.5, 0.2176], ["N", 0.0, 0.8333, 0.2176], ["N", 1.0, 0.3333, 0.2176], ["H", 0.3333, 1.0, 0.2377], ["H", 0.1667, 0.1667, 0.2377], ["H", 0.3333, 0.5, 0.2377], ["H", 0.5, 0.8333, 0.2377], ["H", 0.6667, 0.6667, 0.2377], ["H", 0.6667, 0.1667, 0.2377], ["H", 0.8333, 0.5, 0.2377], ["H", 0.0, 0.8333, 0.2377], ["H", 1.0, 0.3333, 0.2377], ["Ge", 0.3237, 0.3287, 0.952], ["Ge", 0.4396, 0.4406, 0.7933], ["O", 0.1504, 0.0557, 0.6816], ["O", 0.9504, 0.5844, 0.7306], ["O", 0.4789, 0.5442, 0.7657], ["O", 0.1379, 0.846, 0.5912], ["O", 0.4583, 0.696, 0.8533], ["O", 0.3317, 0.6823, 0.6793], ["O", 0.3197, 0.6369, 0.966], ["O", 0.7289, 0.4874, 0.9121], ["Ge", 0.983, 0.1837, 0.7972], ["Ge", 0.7127, 0.1324, 0.9474], ["O", 0.8102, 0.0858, 0.7822], ["Ge", 0.7769, 0.1465, 0.8403], ["O", 0.3484, 0.0536, 0.7417], ["O", 0.2357, 0.3914, 0.6801], ["Ge", 0.1874, 0.5975, 0.945], ["O", 0.2501, 0.7575, 0.9271], ["O", 0.978, 0.4762, 0.59], ["O", 0.2244, 0.4285, 0.8699], ["O", 0.1057, 0.0187, 0.626], ["Ge", 0.7343, 0.2854, 0.7301], ["O", 0.7524, 0.1781, 0.8721], ["O", 0.6823, 0.3998, 0.7184], ["O", 0.4911, 0.4592, 0.8617], ["O", 0.593, 0.4637, 0.8094], ["O", 0.2404, 0.2679, 0.7236], ["Ge", 0.5718, 0.6401, 0.7379], ["O", 0.6675, 0.1729, 0.8185], ["O", 0.6669, 0.8202, 0.9644], ["O", 0.9685, 0.9675, 0.8671], ["Ge", 0.0133, 0.4942, 0.7109], ["O", 0.3952, 0.5661, 0.6355], ["O", 0.6055, 0.1226, 0.7181], ["O", 0.0927, 0.8261, 0.7705], ["O", 0.4589, 0.8516, 0.6375], ["O", 0.4905, 0.9953, 0.589], ["Ge", 0.6572, 0.8815, 0.7752], ["O", 0.3215, 0.258, 0.6464], ["O", 0.1206, 0.7736, 0.6625], ["O", 0.1485, 0.4871, 0.9183], ["Ge", 0.1705, 0.9366, 0.7433], ["O", 0.5485, 0.0452, 0.9617], ["O", 0.6858, 0.3425, 0.5899], ["O", 0.1011, 0.0441, 0.7575], ["O", 0.198, 0.4124, 0.5924], ["Ge", 0.3376, 0.6837, 0.6451], ["O", 0.9145, 0.9093, 0.5862], ["O", 0.9444, 0.4538, 0.8829], ["Ge", 0.8627, 0.5522, 0.8887], ["O", 0.0953, 0.2875, 0.7725], ["O", 0.9771, 0.6561, 0.9198], ["O", 0.8272, 0.9912, 0.6372], ["Ge", 0.3879, 0.5421, 0.6017], ["O", 0.7014, 0.3494, 0.9658], ["O", 0.5555, 0.9698, 0.7761], ["O", 0.4369, 0.2392, 0.696], ["O", 0.1787, 0.5307, 0.7222], ["Ta", 0.2813, 0.246, 0.6824], ["Ge", 0.2059, 0.2351, 0.756], ["Ge", 0.3018, 0.5424, 0.6991], ["O", 0.2972, 0.3252, 0.9165], ["O", 0.5695, 0.7642, 0.8017], ["Ge", 0.9402, 0.6334, 0.658], ["O", 0.9459, 0.2454, 0.8259], ["O", 0.0353, 0.0642, 0.8069], ["O", 0.828, 0.8391, 0.9167], ["Ge", 0.4421, 0.0985, 0.7109], ["O", 0.9993, 0.308, 0.6342], ["O", 0.323, 0.178, 0.9624], ["Ge", 0.0842, 0.4485, 0.6134], ["O", 0.3717, 0.0495, 0.6358], ["O", 0.4798, 0.473, 0.9626], ["O", 0.3383, 0.4662, 0.8172], ["O", 0.1388, 0.9439, 0.9108], ["O", 0.1279, 0.8467, 0.9649], ["O", 0.6034, 0.8095, 0.7441], ["O", 0.7153, 0.7135, 0.8425], ["Ge", 0.2826, 0.1269, 0.6215], ["Ge", 0.9754, 0.8946, 0.8988], ["O", 0.0044, 0.2325, 0.8971], ["O", 0.7149, 0.2798, 0.7653], ["Ge", 0.8074, 0.929, 0.9452], ["Ge", 0.4894, 0.0058, 0.6225], ["Ge", 0.6748, 0.1392, 0.7851], ["O", 0.7834, 0.2819, 0.9241], ["O", 0.0873, 0.8512, 0.715], ["Ge", 0.8774, 0.2835, 0.8962], ["O", 0.8477, 0.642, 0.588], ["O", 0.1736, 0.6095, 0.629], ["Ge", 0.6373, 0.5098, 0.8425], ["O", 0.3975, 0.6885, 0.5871], ["O", 0.8116, 0.8501, 0.778], ["O", 0.3359, 0.1977, 0.5907], ["O", 0.6567, 0.1267, 0.6339], ["O", 0.8426, 0.1428, 0.5881], ["O", 0.3373, 0.2725, 0.78], ["O", 0.9125, 0.7415, 0.6344], ["Ge", 0.0028, 0.8569, 0.6087], ["O", 0.4627, 0.5689, 0.711], ["O", 0.75, 0.0265, 0.9261], ["O", 0.7368, 0.6597, 0.7344], ["Ge", 0.8227, 0.4913, 0.6032], ["Ge", 0.1314, 0.8128, 0.9326], ["Ta", 0.8235, 0.5008, 0.9458], ["Ge", 0.1734, 0.9078, 0.6838], ["Ge", 0.37, 0.509, 0.8511], ["O", 0.7324, 0.9677, 0.8393], ["Ge", 0.9018, 0.8127, 0.8491], ["O", 0.0117, 0.5277, 0.9613], ["O", 0.8193, 0.6365, 0.9648], ["O", 0.9737, 0.8, 0.82], ["Ta", 0.9878, 0.8987, 0.7881], ["O", 0.7725, 0.4991, 0.8554], ["O", 0.8277, 0.6414, 0.6827], ["Ge", 0.1788, 0.3658, 0.9032], ["O", 0.9337, 0.7343, 0.8768], ["O", 0.9863, 0.515, 0.6783], ["O", 0.5002, 0.4945, 0.5888], ["O", 0.1779, 0.3359, 0.9639], ["Ge", 0.8058, 0.5794, 0.7146], ["O", 0.348, 0.9556, 0.6907], ["O", 0.8558, 0.4826, 0.6362], ["O", 0.8988, 0.3171, 0.7212], ["Ge", 0.6066, 0.7955, 0.8347], ["O", 0.8543, 0.1929, 0.968], ["O", 0.9662, 0.9948, 0.9615], ["Ta", 0.8281, 0.137, 0.6246]]}, "definitions": "The barrier for holes is the channel's valence edge less the insulator's, and that for electrons is the insulator's conduction edge less the channel's. By our own rule, the glass's valence edge passes over one filled level for every 20 anions, which in oxides usually puts it 0.2 to 0.7 eV under the highest, and with nitrogen can put it further. Its conduction edge passes over up to as many empty levels that are spread over fewer than ten atoms.", "run_times": ["r²SCAN and HSE06 on the channel's crystal (4 atoms): 11 s on 16 vCPUs (Intel Xeon).", "melt, quench and vibrations of the glass with PET-MAD, 6 runs (113 atoms): 2,566 to 3,112 s each on 4 vCPUs (AMD EPYC).", "r²SCAN relaxation of the glass in the DFT code, 6 runs (113 atoms): 136 to 574 s each on 16 vCPUs (AMD EPYC, Intel Xeon).", "levels of the glass in the DFT code, once with HSE06 and twice with dielectric-dependent PBE0, 6 runs (113 atoms): 417 to 1,131 s each on 16 vCPUs (AMD EPYC, Intel Xeon).", "melt and quench of the insulator on the channel with PET-MAD, 10 runs (296 atoms): 985 to 4,367 s each on 16 vCPUs (AMD EPYC, Intel Xeon).", "r²SCAN relaxation of the stack in the DFT code, 10 runs (386 atoms): 603 to 1,067 s each on 16 vCPUs (Intel Xeon)."]}